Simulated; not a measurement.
{"formula": "Bi2Sn2Te5", "space_group": "P-3m1", "property": "infrared spectrum", "method": {"name": "r²SCAN+rVV10, from the harmonic vibrations at Γ and the Born charges, with the response to a field in r²SCAN", "program": "dft", "known_error": "In our tests of r²SCAN on 200 measured infrared and Raman lines of 41 crystals, half of the frequencies were within 1.6% and nine in ten within 7%, soft ones worst, but no intensity was compared with a measurement."}, "notes": ["By symmetry, the optical modes are 4A1g + 4Eg, seen in Raman spectra alone; and 4A2u + 4Eu, seen in infrared spectra alone.", "Only a few kinds of bond are examined in naming a mode's motion, so it may also stretch others.", "The lines are at their harmonic, transverse frequencies. Stability away from Γ wasn't calculated. Intensities are areas, averaged over directions and for a mole of the formula as it's written. A relative one has the largest as 100, and is null where symmetry forbids the line. Brackets give the direction of the field that is absorbed. Only the main shares of the kinetic energy are given.", "The remaining notes are on the crystal's structure and ground state.", "Without spin–orbit coupling, the gap in r²SCAN+rVV10 of a compound of Pb, Bi or Po can be far wider than the real one, as it is in PbTe and Bi₂Te₃.", "With spin–orbit coupling a gap in r²SCAN+rVV10 is usually too narrow, so it needn't be nearer the real one than the gap without."], "caution": "Some of these results are doubtful; see the notes after them.", "values": {"infrared_active_lines": 8, "strongest_line_cm-1": 46, "its_intensity_km_per_mol": 4719, "total_intensity_km_per_mol": 6979, "highest_polar_longitudinal_frequency_cm-1": 141, "lines": [{"frequency_cm-1": 24, "symmetry": "Eg", "relative_intensity": null, "raman_active": true, "kinetic_energy": "Bi 64%, Te 30%"}, {"frequency_cm-1": 37, "symmetry": "A1g", "relative_intensity": null, "raman_active": true, "kinetic_energy": "Bi 49%, Te 46%"}, {"frequency_cm-1": 41, "symmetry": "Eu (⊥ c)", "relative_intensity": 24, "raman_active": false, "kinetic_energy": "Bi 47%, Te 42%"}, {"frequency_cm-1": 46, "symmetry": "Eu (⊥ c)", "relative_intensity": 100, "raman_active": false, "kinetic_energy": "Sn 60%, Te 37%"}, {"frequency_cm-1": 61, "symmetry": "A2u (∥ c)", "relative_intensity": 0, "raman_active": false, "kinetic_energy": "Te 56%, Bi 23%, Sn 21%"}, {"frequency_cm-1": 64, "symmetry": "Eg", "relative_intensity": null, "raman_active": true, "kinetic_energy": "Sn 69%, Te 22%"}, {"frequency_cm-1": 88, "symmetry": "Eg", "relative_intensity": null, "raman_active": true, "kinetic_energy": "Te 68%, Sn 18%", "motion": "stretches Bi–Te"}, {"frequency_cm-1": 94, "symmetry": "A1g", "relative_intensity": null, "raman_active": true, "kinetic_energy": "Te 64%, Sn 31%"}, {"frequency_cm-1": 98, "symmetry": "Eu (⊥ c)", "relative_intensity": 0, "raman_active": false, "kinetic_energy": "Te 89%"}, {"frequency_cm-1": 101, "symmetry": "A2u (∥ c)", "relative_intensity": 18, "raman_active": false, "kinetic_energy": "Te 62%, Sn 32%", "motion": "stretches Bi–Te"}, {"frequency_cm-1": 103, "symmetry": "Eu (⊥ c)", "relative_intensity": 1, "raman_active": false, "kinetic_energy": "Te 82%", "motion": "stretches Bi–Te"}, {"frequency_cm-1": 108, "symmetry": "Eg", "relative_intensity": null, "raman_active": true, "kinetic_energy": "Te 80%", "motion": "stretches Bi–Te"}, {"frequency_cm-1": 115, "symmetry": "A2u (∥ c)", "relative_intensity": 3, "raman_active": false, "kinetic_energy": "Te 82%, Sn 16%"}, {"frequency_cm-1": 136, "symmetry": "A1g", "relative_intensity": null, "raman_active": true, "kinetic_energy": "Sn 61%, Te 36%"}, {"frequency_cm-1": 141, "symmetry": "A2u (∥ c)", "relative_intensity": 0, "raman_active": false, "kinetic_energy": "Te 51%, Bi 37%", "motion": "stretches Bi–Te"}, {"frequency_cm-1": 141, "symmetry": "A1g", "relative_intensity": null, "raman_active": true, "kinetic_energy": "Te 54%, Bi 42%", "motion": "stretches Bi–Te"}]}, "structure": {"cell": {"a": 4.43, "c": 17.761}, "sites": [["Bi", "2c", 0, 0, 0.323], ["Sn", "2d", "1/3", "2/3", 0.1048], ["Te", "1a", 0, 0, 0], ["Te", "2d", "1/3", "2/3", 0.4179], ["Te", "2d", "1/3", "2/3", 0.7923]], "relaxed_in": "r²SCAN+rVV10", "starting_structure": "a calculated one from the Open Quantum Materials Database"}, "ground_state": {"method": "r²SCAN+rVV10", "program": "dft", "energy_above_hull_meV_per_atom": 3, "magnetic_order": "none"}, "notes_on_the_results": {"notes": ["The Born charges, as means over directions and each element's atoms, are 7.10 for Bi, 6.13 for Sn and −5.29 for Te. A line's dipole needn't follow from the mean Born charges, since their principal values run from 4.13 to 8.58 for Bi, from 4.56 to 6.91 for Sn and from −6.78 to −1.39 for Te.", "Spin–orbit coupling closes the gap in r²SCAN+rVV10, so these values, which leave it out, may be far off.", "The remaining notes are on the crystal's structure and ground state.", "Spin–orbit coupling takes the ground state's density of states at the Fermi level from 0.00 to 0.06 per eV per atom."]}, "run_times": {"this_property": ["r²SCAN+rVV10 finite-difference Γ-point phonons with their ground state, 2 runs (9 atoms): 6 s (225 k-points) and 12 s (784 k-points) on one H100 GPU.", "r²SCAN DFPT permittivity and Born charges with their ground state (9 atoms, 225 k-points, 1,152-point k-mesh for the density and further k-points of its own for the field's response): 2.5 min on 16 vCPUs (Intel Xeon).", "Together these used 41 vCPU-minutes and 19 s of an H100."]}}